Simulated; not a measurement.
{"formula": "Sr3Co2O7", "space_group": "I4/mmm", "property": "magnetic moments under pressure", "method": {"name": "r²SCAN+U (U = 2.3 eV on Co), from cells of slightly less and more volume with the shape and atoms relaxed, at 0 K", "program": "dft", "known_error": "In our tests of r²SCAN on three strongly magnetic metals, the net moment's fall with pressure was within 12% of the measured one in two of them, but three times too small in YFe₂, and in 29 crystals whose d ln m/d ln V was 1 or more, another meta-GGA found no magnetic order in half, and typically differed by a factor of two in the rest."}, "notes": ["The remaining notes are on the crystal's structure and ground state.", "r²SCAN+U can choose the wrong magnetic order, or give one to a crystal that really has none."], "caution": "The crystal's structure or ground state is in some doubt; see the notes after the results.", "structure": {"cell": {"a": 3.883, "c": 19.667}, "sites": [["Sr", "2a", 0, 0, 0], ["Sr", "4e", 0, 0, 0.18], ["Co", "4e", 0, 0, 0.4031], ["O", "2b", 0, 0, 0.5], ["O", "4e", 0, 0, 0.3081], ["O", "8g", 0, 0.5, 0.0947]], "relaxed_in": "r²SCAN+U (U = 2.3 eV on Co)", "starting_structure": "a calculated one from the Alexandria database"}, "values": {"log_moment_slope_with_log_volume": 0.27, "hydrostatic_bulk_modulus_GPa": 131}, "ground_state": {"method": "r²SCAN+U", "program": "dft", "energy_above_hull_meV_per_atom": 45, "magnetic_order": "ferromagnetic", "kind_of_order_is_decided_in_this_method": false}, "notes_on_the_results": {"notes": ["With 2% less and more volume (steps of 0.02 in ln V), and the shape and atoms relaxed, in the same magnetic order, the pressure changes by +2.75 and −2.47 GPa, which is a bulk modulus of 131 GPa. Each 1% of volume changes a by 0.37% and c by 0.26%.", "The integral of the spin density's size, which is 0.55 μB per atom, changes by −0.54% when squeezed and by +0.56% when stretched, so d ln m/d ln V is 0.27. The net moment doesn't change.", "The remaining notes are on the crystal's structure and ground state.", "Another structure of this formula, one built by analogy in space group Ccce, lies 14 meV per atom below the crystal.", "The magnetic order is undecided, since the lowest states are too close to rank with confidence.", "The Co ions lie on a symmetry axis and, by a rough count from the net moment, may have their d level partly filled, and no run started from a Jahn–Teller distortion that alternates from ion to ion. So r²SCAN+U could have missed a gap that needs such a distortion, or an order of the orbitals or charges.", "The crystal comes out as a metal with its U, which suits insulators: a U favours moments, and an order of charges or orbitals that would open a gap can be missed."]}, "run_times": {"this_property": ["r²SCAN+U relaxation in a fixed cell, 5 runs (12 atoms, 675 k-points, spin-polarised): from 16 s (2 steps) to 49 s (4 steps) on 16 vCPUs, summing to 2.3 min."]}}